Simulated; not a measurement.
{"formula": "Ni2PdSi", "space_group": "Cmcm", "property": "relaxed structure and formation energy", "method": {"name": "r²SCAN", "program": "dft", "known_error": "On alloys and other crystals with few anions or none in our tests, it missed measured formation enthalpies by 0.05 eV per atom and volumes by 1.5% on average. Its competing phases and elements may have used one too. Put on one zero, their energies agreed within 0.13 meV per atom in nine of ten, but about one magnetic run in fifty ended in another state."}, "notes": ["A learned potential took the relaxation's first steps, and DFT finished it. No distortion of lower symmetry was looked for, except any that an order of spins or orbitals brings, so the crystal may be unstable against one.", "The hull is built from a list of measured and predicted phases of these elements, in the same method. Most of those were relaxed by a learned potential and then loosely by DFT, which in a few left the potential's cell as it was.", "In our tests the cohesive energies of 22 transition metals missed by 0.4 eV per atom on average, and a compound carries its elements' errors in proportion.", "The states at the Fermi level are averaged over about 0.1 eV.", "Our list of phases has no other structure of this formula, so none was compared."], "structure": {"cell": {"a": 3.496, "b": 8.314, "c": 6.639}, "sites": [["Ni", "8f", 0, 0.1421, 0.0565], ["Pd", "4c", 0, 0.4399, 0.25], ["Si", "4c", 0, 0.7311, 0.25]], "relaxed_in": "r²SCAN", "before_relaxation": {"source": "a calculated one from the Alexandria database", "space_group": "Cmcm", "cell": {"a": 3.523, "b": 8.388, "c": 6.746}, "sites": [["Ni", "8f", 0, 0.1426, 0.0568], ["Pd", "4c", 0, 0.4407, 0.25], ["Si", "4c", 0, 0.7328, 0.25]]}}, "values": {"formation_energy_eV_per_atom": -0.45, "energy_above_hull_meV_per_atom": 44, "cohesive_energy_eV_per_atom": 4.97, "band_gap_eV": 0.0, "states_at_fermi_level_per_eV_per_atom": 0.51, "unenhanced_sommerfeld_coefficient_mJ_per_K2_per_mol_of_atoms": 1.21, "density_g_per_cm3": 8.67, "volume_Å3_per_atom": 12.06, "magnetic_order": "none", "dimensions_of_bonding": 3, "is_polar": false, "nearest_neighbours_Å": {"Ni–Si": 2.29, "Pd–Si": 2.42}, "neighbours": {"Ni": "3 Si at 2.29 Å, 4 Ni (1 at 2.48, 1 at 2.57 and 2 at 2.61 Å) and 5 Pd (2 at 2.74, 2 at 2.77 and 1 at 2.79 Å) [distorted cuboctahedron]", "Pd": "3 Si (1 at 2.42 and 2 at 2.46 Å) and 10 Ni (4 at 2.74, 4 at 2.77 and 2 at 2.79 Å)", "Si": "6 Ni at 2.29 Å and 3 Pd (1 at 2.42 and 2 at 2.46 Å)"}, "shortest_distances_of_other_pairs_Å": {"Pd–Pd": 3.47, "Si–Si": 3.5}, "lowest_mixture_of_other_formulas": [{"formula": "Ni3Si", "space_group": "Pm-3m", "share_of_atoms": 0.667, "formation_energy_eV_per_atom": -0.437, "structure_is_from": "the Materials Project"}, {"formula": "Pd3Si", "space_group": "Pnma", "share_of_atoms": 0.333, "formation_energy_eV_per_atom": -0.608, "structure_is_from": "the Materials Project"}], "energy_above_that_mixture_meV_per_atom": 44}, "notes_on_the_results": {"notes": ["The formation energy is relative to ferromagnetic fcc Ni, fcc Pd (ferromagnetic in r²SCAN, unlike the real metal; the moments lower it by about 10 meV per atom) and diamond Si.", "The relaxed crystal is itself among the listed phases, one from Alexandria.", "No lower state came from starting with parallel or opposed spins."]}, "run_times": {"relaxation_and_ground_state": ["The learned potential PET-OMat, first guess at the structure, which DFT may not use (8 atoms): 10 s on 4 vCPUs (AMD EPYC).", "r²SCAN single point, 11 runs: from 5 s (8 atoms, 400 k-points, light settings) to 29 s (16 atoms, 200 k-points, spin-polarised, light settings) on 4 vCPUs, summing to 3.1 min.", "r²SCAN relaxation, 2 runs (8 atoms): 18 s (432 k-points, 6 steps) and 20 s (864 k-points, 4 steps) on 4 vCPUs.", "r²SCAN single point with band energies (8 atoms, 480 k-points, bands at 396 k-points): 15 s on 4 vCPUs (Intel Xeon 6975P-C).", "Together these used 17 vCPU-minutes."]}}